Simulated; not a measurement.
{"formula": "Co21Ga2B6", "space_group": "Fm-3m", "property": "magnetic moments under pressure", "method": {"name": "r²SCAN, from cells of slightly less and more volume with the shape and atoms relaxed, at 0 K", "program": "dft", "known_error": "In our tests of r²SCAN on three strongly magnetic metals, the net moment's fall with pressure was within 12% of the measured one in two of them, but three times too small in YFe₂, and in 29 crystals whose d ln m/d ln V was 1 or more, another meta-GGA found no magnetic order in half, and typically differed by a factor of two in the rest."}, "notes": ["The remaining notes are on the crystal's structure and ground state.", "r²SCAN puts the magnetic metals Cr, Fe and Co too low in energy beside many of their compounds, so one that has been made can seem unstable, most of all where that element is among its competing phases.", "r²SCAN can give a metal moments that are too large, or that the real one lacks, and can choose the wrong order."], "values": {"log_moment_slope_with_log_volume": 1.17, "hydrostatic_bulk_modulus_GPa": 236}, "structure": {"cell": {"a": 10.395}, "sites": [["Co", "4a", 0, 0, 0], ["Co", "32f", 0.3818, 0.3818, 0.3818], ["Co", "48h", 0, 0.1703, 0.1703], ["Ga", "8c", 0.25, 0.25, 0.25], ["B", "24e", 0.2779, 0, 0]], "relaxed_in": "r²SCAN", "starting_structure": "a calculated one from the Materials Project"}, "ground_state": {"method": "r²SCAN", "program": "dft", "energy_above_hull_meV_per_atom": 33, "magnetic_order": "ferromagnetic"}, "notes_on_the_results": {"notes": ["With 2% less and more volume (steps of 0.02 in ln V), and the shape and atoms relaxed, in the same magnetic order, the pressure changes by +4.99 and −4.47 GPa, which is a bulk modulus of 236 GPa.", "The integral of the spin density's size, which is 1.09 μB per atom, changes by −2.09% when squeezed and by +2.58% when stretched, so d ln m/d ln V is 1.17. The net moment changes by −0.499 and +0.657 μB per formula unit."]}, "run_times": {"this_property": ["r²SCAN relaxation in a fixed cell, 3 runs (29 atoms, 7×7×7 k-mesh, spin-polarised): from 68 s (3 steps) to 3.5 min (5 steps) on 16 vCPUs, summing to 5.9 min."]}}